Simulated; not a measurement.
{"material": "amorphous SiO₂/largely crystalline HfO₂ with an oxide layer of Th", "family": "dipole layers between amorphous silica and largely crystalline hafnia", "design": {"dopant": "Th", "codopant": null, "share": 50}, "added_cations_1e14_per_cm2": {"Th": 7.26}, "method": "Learned potentials made this structure. NEP89 quenched the two films, and PET-MAD relaxed them, and then, with every mass set to 25 u, melted the middle of the stack at 5000 K, held it at 3200 K for 4.5 ps, cooled it to 1400 K in 9 ps and then to 100 K, and relaxed it. r²SCAN at 500 eV (PAW, Γ point, dipole correction) then relaxed it for up to 12 steps, towards 0.12 eV/Å. Atoms tagged 0 stayed where the potentials put them, and those tagged 2 moved as one body. The undoped stacks' and crystalline oxides' values were calculated beforehand in the DFT code, with the same PAW files. A threshold shift is the vacuum step of a blank, which is the same stack with a layer of HfO₂, less this stack's.", "check_against_measurements": "This method missed its check: for six elements, differences between mean shifts were 0.32 V off, where 0.25 was allowed and predicting no change gives 0.44. That supports a large change's direction, and not its size. The other quantities are unchecked. No measured shift was compared for Th.", "limits": "There is no silicon channel, gate metal or fixed charge, and the layer was put at the interface by hand. The potentials have no explicit long-range electrostatics. PET-MAD's energies favour large dipoles more than r²SCAN's do, so it probably exaggerates differences between layers. The slab's free faces can set its gap. The melt's height is fixed by an assumed volume for each oxide, which the added thickness mostly repeats.", "note": "This is one small glass. Its step scatters from glass to glass by 0.6 to 1.2 V, depending on the layer, so only the mean of many is a prediction. A state's shares are as the DFT code divides it among the atoms, and another division would give other shares.", "zero_of_the_shifts": "The blank only adds HfO₂ to HfO₂, which should shift nothing, yet its vacuum step lies 0.26 ± 0.05 V from that of the stack with no layer, for an unknown cause. So the zero of these shifts is unsure by about that much, and those from the blank were mostly more negative than the measured ones.", "threshold_shift_of_all_cells_V": {"mean": -0.469, "standard_error": 0.066, "cells": 127, "mean_from_the_stack_with_no_layer": -0.197}, "r2SCAN": {"vacuum_step_hafnia_less_silica_eV": -1.665, "slab_gap_eV": 3.707, "highest_filled_state_shares": {"O": 0.94, "Si": 0.01, "Hf": 0.01, "Th": 0.04}, "lowest_empty_state_shares": {"O": 0.43, "Si": 0.0, "Hf": 0.56, "Th": 0.01}, "threshold_shift_V": -0.338, "largest_force_left_eV_per_angstrom": 0.115, "dopants": {"Th": {"effective_coordination_number": 5.99, "oxygen_bond_angstrom": 2.36, "share_of_its_oxygens_on_Si": 0.38, "share_of_its_oxygens_on_Hf": 0.65}}, "Si_O_Si_bridges": 40, "oxygens_on_one_Si": 16, "O_O_bonds": 0}, "structure_from_the_learned_potentials": {"cell_angstrom": [10.5, 10.5, 31.0], "elements": "O O Si O Si Si Si O O O O Si O O O O O O O Si O Si O Si O Si Si O O Si O Si O O O O O Si O O Si O Si Si O O Si O O O O Si Si O O O Si O Si O O O O O O O O Si O Si Si O Hf O O Hf O Hf O O Hf O Hf O O O O O Hf Hf O O Hf O O O O Hf O O Hf O O O O O O O Hf Hf O O O O Hf O Hf O Hf Hf O O Hf Hf Hf O O Hf O O Hf O Hf O O O O Hf O Hf O O O O O Th Th Th O O O O Th O O Th Th Th O O O O Th O O O O O", "tags": "011100011011011010010101011011011011110001000101111110110001100010011101221111111222212112211211212112111122122121222221122211212222211122112121111111111111111111111111", "positions_angstrom": [[1.367, 3.552, 9.523], [0.404, 5.256, 11.549], [6.984, 4.766, 10.04], [4.246, 5.145, 12.258], [2.68, 0.043, 7.728], [1.785, 3.06, 8.027], [7.221, 2.867, 6.412], [5.965, 1.295, 14.286], [8.873, 9.274, 11.508], [1.906, 1.447, 7.96], [6.601, 0.246, 11.871], [4.243, 8.651, 12.632], [5.672, 4.278, 9.115], [3.262, 1.308, 17.823], [6.058, 5.718, 14.079], [3.459, 10.0, 9.074], [3.11, 5.556, 18.037], [0.466, 3.497, 7.102], [2.461, 7.602, 9.053], [1.741, 4.635, 17.677], [6.526, 1.433, 6.01], [2.918, 8.809, 15.236], [8.234, 2.994, 7.764], [7.844, 10.371, 10.876], [9.153, 5.465, 7.034], [5.597, 5.985, 12.544], [6.865, 0.981, 15.631], [6.089, 9.77, 7.244], [8.639, 1.232, 10.761], [5.47, 0.971, 12.765], [8.081, 5.749, 9.352], [0.014, 9.114, 11.396], [10.408, 2.772, 11.434], [5.876, 3.805, 6.624], [1.802, 3.687, 16.369], [0.384, 7.705, 12.072], [6.457, 5.706, 11.243], [1.044, 3.831, 11.09], [10.291, 7.312, 8.347], [7.688, 7.738, 7.822], [4.943, 3.433, 7.935], [9.82, 0.413, 14.497], [8.811, 6.591, 8.155], [9.366, 3.856, 6.882], [3.839, 0.305, 6.58], [3.601, 8.409, 11.194], [5.399, 0.698, 6.977], [2.369, 3.462, 11.944], [8.723, 6.452, 13.016], [5.834, 0.519, 19.302], [4.39, 10.246, 12.9], [10.307, 6.299, 12.698], [8.809, 2.624, 11.597], [5.242, 8.067, 9.034], [7.796, 3.582, 10.761], [0.729, 5.953, 17.634], [3.756, 8.474, 9.606], [8.5, 3.417, 5.492], [6.584, 8.789, 8.412], [3.776, 3.664, 14.299], [0.425, 5.861, 14.162], [1.533, 9.385, 7.431], [3.312, 3.668, 7.725], [7.314, 9.8, 9.461], [4.664, 3.38, 16.839], [0.505, 9.265, 9.824], [5.182, 1.82, 8.167], [0.796, 0.181, 13.866], [8.056, 1.966, 15.985], [3.779, 3.639, 12.689], [1.046, 8.33, 8.61], [0.755, 10.257, 12.304], [8.413, 9.641, 23.974], [4.915, 0.576, 25.501], [5.646, 7.7, 16.087], [1.797, 7.794, 18.176], [9.964, 0.84, 20.234], [6.654, 3.571, 21.338], [8.183, 9.56, 21.679], [5.03, 9.45, 21.845], [9.734, 2.674, 21.24], [10.161, 5.508, 23.692], [1.409, 4.389, 23.978], [3.163, 0.253, 23.689], [3.162, 5.5, 23.683], [9.589, 7.428, 20.433], [10.163, 0.258, 23.681], [5.748, 1.017, 16.818], [10.15, 6.533, 15.923], [6.663, 6.976, 25.074], [1.411, 0.575, 25.502], [4.834, 4.349, 21.899], [5.075, 2.255, 18.48], [1.408, 3.017, 25.452], [4.433, 7.025, 21.089], [6.956, 5.712, 20.564], [4.908, 3.018, 25.456], [9.591, 9.864, 16.364], [3.161, 2.974, 23.496], [2.745, 7.595, 16.304], [6.543, 0.252, 21.15], [8.41, 5.828, 25.508], [0.225, 8.285, 16.985], [1.357, 2.422, 21.3], [1.913, 7.119, 20.184], [1.392, 8.911, 21.899], [10.162, 8.231, 23.495], [6.662, 8.23, 23.491], [6.357, 7.423, 21.32], [10.163, 6.978, 25.08], [4.912, 5.827, 25.497], [3.6, 8.682, 18.849], [10.163, 2.982, 23.494], [6.608, 8.515, 19.742], [3.163, 6.973, 25.07], [3.162, 8.226, 23.487], [10.164, 1.725, 25.076], [6.664, 0.257, 23.684], [6.663, 1.723, 25.079], [3.315, 1.88, 21.646], [0.867, 9.401, 19.132], [8.414, 0.575, 25.502], [1.412, 9.64, 23.973], [3.163, 1.723, 25.08], [0.451, 7.095, 21.745], [7.844, 1.82, 21.312], [8.412, 8.27, 25.447], [3.218, 8.769, 20.91], [4.912, 8.268, 25.445], [8.414, 3.017, 25.449], [4.912, 4.385, 23.977], [6.663, 5.504, 23.686], [8.413, 4.392, 23.979], [6.538, 3.355, 19.308], [9.372, 3.663, 19.566], [8.483, 4.203, 21.972], [1.414, 8.268, 25.446], [4.914, 9.639, 23.973], [5.314, 1.728, 21.75], [9.411, 9.427, 19.87], [1.414, 5.827, 25.503], [1.337, 5.239, 21.877], [6.657, 2.978, 23.498], [2.92, 0.262, 20.621], [9.463, 4.491, 16.384], [4.651, 5.578, 16.115], [3.367, 1.862, 15.661], [8.055, 5.059, 18.438], [3.41, 8.058, 13.867], [8.522, 9.682, 18.127], [6.087, 5.512, 17.661], [3.772, 2.862, 19.942], [7.44, 7.693, 14.496], [7.409, 9.922, 15.67], [1.536, 3.793, 19.015], [5.667, 9.254, 17.711], [3.137, 5.105, 20.489], [9.935, 2.805, 15.08], [1.53, 9.566, 14.811], [3.898, 9.935, 15.836], [4.756, 2.343, 12.25], [5.584, 7.69, 12.607], [1.335, 1.333, 18.981], [1.531, 1.605, 14.18], [8.604, 2.735, 13.19], [8.233, 6.686, 16.433], [9.482, 8.306, 14.906], [0.222, 0.984, 16.954]]}, "structure_after_r2SCAN": {"cell_angstrom": [10.5, 10.5, 31.0], "elements": "O O Si O Si Si Si O O O O Si O O O O O O O Si O Si O Si O Si Si O O Si O Si O O O O O Si O O Si O Si Si O O Si O O O O Si Si O O O Si O Si O O O O O O O O Si O Si Si O Hf O O Hf O Hf O O Hf O Hf O O O O O Hf Hf O O Hf O O O O Hf O O Hf O O O O O O O Hf Hf O O O O Hf O Hf O Hf Hf O O Hf Hf Hf O O Hf O O Hf O Hf O O O O Hf O Hf O O O O O Th Th Th O O O O Th O O Th Th Th O O O O Th O O O O O", "tags": "011100011011011010010101011011011011110001000101111110110001100010011101221111111222212112211211212112111122122121222221122211212222211122112121111111111111111111111111", "positions_angstrom": [[1.367, 3.552, 9.523], [0.39, 4.989, 11.635], [6.977, 4.772, 10.035], [4.19, 4.786, 12.088], [2.68, 0.043, 7.728], [1.785, 3.06, 8.027], [7.221, 2.867, 6.412], [5.927, 1.067, 14.219], [8.846, 9.16, 11.474], [1.906, 1.447, 7.96], [6.416, -0.252, 11.919], [4.057, 8.443, 12.672], [5.672, 4.278, 9.115], [3.091, 0.891, 17.665], [5.942, 5.352, 13.964], [3.459, 10.0, 9.074], [2.96, 5.166, 17.934], [0.466, 3.497, 7.102], [2.461, 7.602, 9.053], [1.574, 4.284, 17.56], [6.526, 1.433, 6.01], [2.685, 8.457, 15.19], [8.234, 2.994, 7.764], [7.739, 10.216, 10.948], [9.153, 5.465, 7.034], [5.444, 5.731, 12.475], [6.747, 0.649, 15.586], [6.089, 9.77, 7.244], [8.273, 1.19, 10.98], [5.366, 0.657, 12.748], [8.081, 5.749, 9.352], [-0.032, 8.941, 11.35], [10.3, 2.537, 11.227], [5.876, 3.805, 6.624], [1.612, 3.382, 16.224], [0.26, 7.465, 11.905], [6.371, 5.73, 11.186], [0.984, 3.595, 11.088], [10.291, 7.312, 8.347], [7.688, 7.738, 7.822], [4.943, 3.433, 7.935], [9.65, 0.143, 14.417], [8.811, 6.591, 8.155], [9.366, 3.856, 6.882], [3.839, 0.305, 6.58], [3.557, 8.383, 11.174], [5.399, 0.698, 6.977], [2.282, 3.087, 11.915], [8.716, 6.132, 13.06], [5.623, 0.095, 19.17], [4.223, 10.02, 13.066], [10.297, 6.097, 12.696], [8.733, 2.594, 11.627], [5.242, 8.067, 9.034], [7.782, 3.62, 10.8], [0.568, 5.603, 17.56], [3.756, 8.474, 9.606], [8.5, 3.417, 5.492], [6.584, 8.789, 8.412], [3.728, 3.33, 14.197], [0.509, 5.812, 14.143], [1.533, 9.385, 7.431], [3.312, 3.668, 7.725], [7.314, 9.8, 9.461], [4.452, 2.974, 16.733], [0.505, 9.265, 9.824], [5.182, 1.82, 8.167], [0.647, -0.084, 13.857], [7.929, 1.618, 15.996], [3.72, 3.3, 12.588], [1.046, 8.33, 8.61], [0.744, 9.992, 12.314], [8.204, 9.171, 23.838], [4.706, 0.107, 25.366], [5.439, 7.296, 15.942], [1.627, 7.402, 18.095], [9.841, 0.43, 20.159], [6.465, 3.128, 21.184], [7.991, 9.103, 21.555], [4.839, 8.992, 21.718], [9.552, 2.27, 21.089], [9.952, 5.039, 23.557], [1.2, 3.92, 23.842], [2.954, -0.217, 23.554], [2.952, 5.03, 23.548], [9.412, 6.988, 20.27], [9.954, -0.212, 23.546], [5.574, 0.638, 16.706], [10.016, 6.267, 15.841], [6.454, 6.506, 24.939], [1.202, 0.105, 25.367], [4.622, 3.861, 21.765], [4.895, 1.849, 18.366], [1.199, 2.547, 25.317], [4.233, 6.572, 20.949], [6.76, 5.287, 20.44], [4.699, 2.549, 25.321], [9.438, 9.54, 16.286], [2.952, 2.505, 23.36], [2.52, 7.215, 16.206], [6.362, -0.19, 20.998], [8.201, 5.359, 25.373], [0.061, 7.956, 16.945], [1.2, 2.03, 21.161], [1.72, 6.688, 20.087], [1.169, 8.479, 21.776], [9.952, 7.762, 23.36], [6.453, 7.76, 23.356], [6.15, 7.0, 21.172], [9.954, 6.509, 24.945], [4.703, 5.357, 25.362], [3.439, 8.246, 18.744], [9.954, 2.512, 23.359], [6.381, 8.086, 19.596], [2.954, 6.504, 24.935], [2.953, 7.756, 23.352], [9.955, 1.255, 24.94], [6.455, -0.212, 23.549], [6.454, 1.253, 24.944], [3.147, 1.448, 21.528], [0.764, 9.014, 19.083], [8.204, 0.105, 25.366], [1.203, 9.17, 23.838], [2.954, 1.254, 24.945], [0.239, 6.648, 21.608], [7.655, 1.38, 21.12], [8.203, 7.801, 25.312], [3.014, 8.344, 20.794], [4.702, 7.798, 25.31], [8.205, 2.547, 25.314], [4.703, 3.916, 23.842], [6.454, 5.035, 23.55], [8.204, 3.922, 23.844], [6.344, 2.958, 19.172], [9.216, 3.236, 19.429], [8.28, 3.764, 21.845], [1.205, 7.799, 25.311], [4.704, 9.17, 23.838], [5.135, 1.272, 21.606], [9.306, 9.036, 19.778], [1.205, 5.358, 25.368], [1.121, 4.798, 21.749], [6.448, 2.508, 23.363], [2.752, -0.168, 20.52], [9.291, 4.269, 16.3], [4.471, 5.16, 15.971], [3.263, 1.444, 15.528], [7.917, 4.723, 18.307], [3.064, 7.801, 13.746], [8.419, 9.346, 18.071], [5.989, 5.05, 17.422], [3.56, 2.418, 19.801], [7.303, 7.34, 14.464], [7.258, 9.588, 15.577], [1.367, 3.415, 18.877], [5.432, 8.844, 17.588], [2.925, 4.663, 20.375], [9.838, 2.488, 15.154], [1.332, 9.33, 14.88], [3.74, 9.514, 15.783], [4.693, 2.006, 12.141], [5.336, 7.419, 12.694], [1.206, 0.942, 18.886], [1.389, 1.335, 14.147], [8.67, 2.743, 13.221], [8.092, 6.48, 16.417], [9.351, 8.038, 14.834], [0.076, 0.663, 16.892]]}, "run_times": ["melt and quench of 2 cells with the learned potential PET-MAD, 64 runs (168 atoms): 2,776 to 5,001 s each on 4 vCPUs (AMD EPYC, Intel Xeon).", "r²SCAN relaxation, 127 runs (168 atoms): 162 to 802 s each on 16 vCPUs (AMD EPYC, Intel Xeon).", "HSE06 single point, 4 runs (168 atoms): 509 to 933 s each on 16 vCPUs (AMD EPYC, Intel Xeon)."]}